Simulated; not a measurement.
{"series": "Hf0.5Zr0.5O2, in a cell of 32 formula units, as a film at -2% strain", "what_changes": "the film's plane", "about": "These values are gathered from the members' own records, and the series may have further members that aren't given here. A pair of members is compared in the methods that have both. The methods disagree on it if two put it in opposite orders, each by more than any stated margin, and it's otherwise too close to tell if one is within that margin. Signs are counted likewise. A percentage is null where the mean size is within the margin. Agreement between methods doesn't show that they're right.", "quantities": [{"quantity": "the monoclinic (P2₁/c) phase's energy over that of the polar phase in the film's named orientation, in meV per formula unit", "methods_and_checks": ["DFT, from structures that the learned potential PET-MAD proposed. Each semilocal functional has its own relaxations, and any other method is a single point on those of r²SCAN+rVV10. A film is a bulk cell, strained from its own composition's stress-free polar phase. This phase takes its lowest orientation on that plane in r²SCAN+rVV10, while the polar one that it's set against isn't turned. The other methods mostly keep that orientation, which needn't be their lowest. The nearest checks against measurements follow, for r²SCAN+rVV10. The tetragonal phase's energy over the monoclinic's at 0 K, against the heats of that change in hot HfO2 and ZrO2: 28% too high on 2 values (mark 30%); the change is 98% off. This missed our marks. Whether the dopants with which one lab found a high remanent polarisation (Y, La, Sr, Ba, Nd, Sm and Er) favour polar over monoclinic HfO2, at 6.25%, more than those with a low one (Al, Ga, In, Mg, Co and Ni): 42 of 42 pairs go the right way. This met our marks. The order within either group wasn't tested. Which way HfO2's phases move with more Y, Sr, Ba, Mg or Ce, against experiment: 5 of 6 go the right way. This met our marks. The wrong one is Mg's."], "members": [{"member": "(001)", "r²SCAN+rVV10": -31.1, "r²SCAN": -46.6, "PBEsol": -46.8, "LDA": -34.3, "HSE06": -52.9}, {"member": "(111)", "note": "Its own record lists a doubt. The cell that is listed as the monoclinic phase is strongly distorted, and lies 39% of the way to the tetragonal phase.", "r²SCAN": -7.4, "PBEsol": 0.9, "LDA": 18.6, "HSE06": -21.0}, {"member": "(011)", "r²SCAN+rVV10": -34.4, "r²SCAN": -52.1, "PBEsol": -46.4, "LDA": -30.4, "HSE06": -71.8}, {"member": "(101)", "note": "Its own record lists a doubt. The cell that is listed as the monoclinic phase is strongly distorted, and lies 36% of the way to the tetragonal phase.", "r²SCAN": 9.6, "PBEsol": 21.5, "LDA": 41.5, "HSE06": -8.2}]}, {"quantity": "the tetragonal (P4₂/nmc) phase's energy over that of the polar phase in the film's named orientation, in meV per formula unit", "methods_and_checks": ["DFT, from structures that the learned potential PET-MAD proposed. Each semilocal functional has its own relaxations, and any other method is a single point on those of r²SCAN+rVV10. A film is a bulk cell, strained from its own composition's stress-free polar phase. This phase takes its lowest orientation on that plane in r²SCAN+rVV10, while the polar one that it's set against isn't turned. The other methods mostly keep that orientation, which needn't be their lowest. The nearest checks against measurements follow, for r²SCAN+rVV10. The tetragonal phase's energy over the monoclinic's at 0 K, against the heats of that change in hot HfO2 and ZrO2: 28% too high on 2 values (mark 30%); the change is 98% off. This missed our marks. Whether the dopants with which one lab found a high remanent polarisation (Y, La, Sr, Ba, Nd, Sm and Er) favour polar over monoclinic HfO2, at 6.25%, more than those with a low one (Al, Ga, In, Mg, Co and Ni): 42 of 42 pairs go the right way. This met our marks. The order within either group wasn't tested. Which way HfO2's phases move with more Y, Sr, Ba, Mg or Ce, against experiment: 5 of 6 go the right way. This met our marks. The wrong one is Mg's."], "members": [{"member": "(001)", "r²SCAN+rVV10": 46.1, "r²SCAN": 49.9, "PBEsol": 42.4, "LDA": 29.5, "HSE06": 43.1}, {"member": "(111)", "note": "Its own record lists a doubt. The cell that is listed as tetragonal is so only on average. It has distorted with the cell's own period, and only 0% of the Hf and Zr that could have eight bonds keep them. An undistorted tetragonal phase would lie higher.", "r²SCAN+rVV10": 23.4, "r²SCAN": 16.7, "PBEsol": 14.8, "LDA": 20.4, "HSE06": 7.1}, {"member": "(011)", "note": "Its own record lists a doubt. Of the Hf and Zr that could have eight bonds in the tetragonal cell, fewer keep them in r²SCAN (0%) than in r²SCAN+rVV10 (100%). So that cell has distorted there, and part of the difference between the functionals is one of structure.", "r²SCAN+rVV10": 38.8, "PBEsol": 35.5, "LDA": 21.9, "HSE06": 36.8}, {"member": "(101)", "r²SCAN+rVV10": 53.8, "r²SCAN": 55.8, "PBEsol": 49.4, "LDA": 37.1, "HSE06": 50.5}]}, {"quantity": "the best-oriented polar phase's energy over that of the polar phase in the film's named orientation, in meV per formula unit", "methods_and_checks": ["DFT, from structures that the learned potential PET-MAD proposed. Each semilocal functional has its own relaxations, and any other method is a single point on those of r²SCAN+rVV10. A film is a bulk cell, strained from its own composition's stress-free polar phase. This phase takes its lowest orientation on that plane in r²SCAN+rVV10, while the polar one that it's set against isn't turned. The other methods mostly keep that orientation, which needn't be their lowest. The nearest checks against measurements follow, for r²SCAN+rVV10. The tetragonal phase's energy over the monoclinic's at 0 K, against the heats of that change in hot HfO2 and ZrO2: 28% too high on 2 values (mark 30%); the change is 98% off. This missed our marks. Whether the dopants with which one lab found a high remanent polarisation (Y, La, Sr, Ba, Nd, Sm and Er) favour polar over monoclinic HfO2, at 6.25%, more than those with a low one (Al, Ga, In, Mg, Co and Ni): 42 of 42 pairs go the right way. This met our marks. The order within either group wasn't tested. Which way HfO2's phases move with more Y, Sr, Ba, Mg or Ce, against experiment: 5 of 6 go the right way. This met our marks. The wrong one is Mg's."], "members": [{"member": "(001)", "r²SCAN+rVV10": -23.7, "r²SCAN": -22.2, "PBEsol": -22.6, "LDA": -24.2, "HSE06": -27.1}, {"member": "(111)", "r²SCAN+rVV10": -0.3, "r²SCAN": -0.4, "PBEsol": -0.4, "LDA": -0.3, "HSE06": -0.4}, {"member": "(011)", "r²SCAN+rVV10": 0.0, "r²SCAN": 0.0, "PBEsol": 0.0, "LDA": 0.0, "HSE06": 0.0}, {"member": "(101)", "r²SCAN+rVV10": 0.0, "r²SCAN": 0.0, "PBEsol": 0.0, "LDA": 0.0, "HSE06": 0.0}], "agreement": {"margin": 2.0, "all methods": {"on_each_member's_sign": {"agree": 1, "disagree": 0, "too_close_to_tell": 3}, "on_each_pair's_order": {"agree": 3, "disagree": 0, "too_close_to_tell": 3}}, "r²SCAN against r²SCAN+rVV10": {"on_each_member's_sign": {"agree": 1, "disagree": 0, "too_close_to_tell": 3}, "on_each_pair's_order": {"agree": 3, "disagree": 0, "too_close_to_tell": 3}, "mean_difference": 0.35, "mean_absolute_difference_as_percent_of_the_mean_size": 6.7, "mean_absolute_difference_in_changes_between_members_as_percent_of_their_mean_size": 6.7}, "PBEsol against r²SCAN+rVV10": {"on_each_member's_sign": {"agree": 1, "disagree": 0, "too_close_to_tell": 3}, "on_each_pair's_order": {"agree": 3, "disagree": 0, "too_close_to_tell": 3}, "mean_difference": 0.25, "mean_absolute_difference_as_percent_of_the_mean_size": 5.0, "mean_absolute_difference_in_changes_between_members_as_percent_of_their_mean_size": 5.0}, "LDA against r²SCAN+rVV10": {"on_each_member's_sign": {"agree": 1, "disagree": 0, "too_close_to_tell": 3}, "on_each_pair's_order": {"agree": 3, "disagree": 0, "too_close_to_tell": 3}, "mean_difference": -0.125, "mean_absolute_difference_as_percent_of_the_mean_size": 2.1, "mean_absolute_difference_in_changes_between_members_as_percent_of_their_mean_size": 2.1}, "HSE06 against r²SCAN+rVV10": {"on_each_member's_sign": {"agree": 1, "disagree": 0, "too_close_to_tell": 3}, "on_each_pair's_order": {"agree": 3, "disagree": 0, "too_close_to_tell": 3}, "mean_difference": -0.875, "mean_absolute_difference_as_percent_of_the_mean_size": 14.6, "mean_absolute_difference_in_changes_between_members_as_percent_of_their_mean_size": 14.4}}}, {"quantity": "the polar phase's gap, in eV", "methods_and_checks": ["DFT, from structures that the learned potential PET-MAD proposed. Each semilocal functional has its own relaxations, and any other method is a single point on those of r²SCAN+rVV10. A film is a bulk cell, strained from its own composition's stress-free polar phase. The gap counts a defect's level. The nearest checks against measurements follow. The HSE06 gap, against a film of Hf0.5Zr0.5O2: 6% too high on 1 value (mark 10%). This met our marks."], "members": [{"member": "(001)", "r²SCAN+rVV10": 4.58, "r²SCAN": 4.58, "PBEsol": 4.02, "LDA": 4.03, "HSE06": 5.72}, {"member": "(111)", "r²SCAN+rVV10": 4.6, "r²SCAN": 4.58, "PBEsol": 4.03, "LDA": 4.06, "HSE06": 5.73}, {"member": "(011)", "r²SCAN+rVV10": 4.57, "r²SCAN": 4.56, "PBEsol": 4.01, "LDA": 4.04, "HSE06": 5.7}, {"member": "(101)", "r²SCAN+rVV10": 4.62, "r²SCAN": 4.61, "PBEsol": 4.05, "LDA": 4.08, "HSE06": 5.76}], "agreement": {"margin": 0.03, "all methods": {"on_each_member's_sign": {"agree": 4, "disagree": 0}, "on_each_pair's_order": {"agree": 1, "disagree": 0, "too_close_to_tell": 5}}, "r²SCAN against r²SCAN+rVV10": {"on_each_member's_sign": {"agree": 4, "disagree": 0}, "on_each_pair's_order": {"agree": 1, "disagree": 0, "too_close_to_tell": 5}, "mean_difference": -0.01, "mean_absolute_difference_as_percent_of_the_mean_size": 0.2, "mean_absolute_difference_in_changes_between_members_as_percent_of_their_mean_size": null}, "PBEsol against r²SCAN+rVV10": {"on_each_member's_sign": {"agree": 4, "disagree": 0}, "on_each_pair's_order": {"agree": 1, "disagree": 0, "too_close_to_tell": 5}, "mean_difference": -0.565, "mean_absolute_difference_as_percent_of_the_mean_size": 12.3, "mean_absolute_difference_in_changes_between_members_as_percent_of_their_mean_size": null}, "LDA against r²SCAN+rVV10": {"on_each_member's_sign": {"agree": 4, "disagree": 0}, "on_each_pair's_order": {"agree": 2, "disagree": 0, "too_close_to_tell": 4}, "mean_difference": -0.54, "mean_absolute_difference_as_percent_of_the_mean_size": 11.8, "mean_absolute_difference_in_changes_between_members_as_percent_of_their_mean_size": null}, "HSE06 against r²SCAN+rVV10": {"on_each_member's_sign": {"agree": 4, "disagree": 0}, "on_each_pair's_order": {"agree": 2, "disagree": 0, "too_close_to_tell": 4}, "mean_difference": 1.14, "mean_absolute_difference_as_percent_of_the_mean_size": 24.7, "mean_absolute_difference_in_changes_between_members_as_percent_of_their_mean_size": null}}}, {"quantity": "the barrier to uniform reversal by the tetragonal structure, in meV per formula unit", "methods_and_checks": ["DFT, from structures that the learned potential PET-MAD proposed. Each semilocal functional has its own relaxations, and any other method is a single point on those of r²SCAN+rVV10. A film is a bulk cell, strained from its own composition's stress-free polar phase. A barrier is its top over the starting state, so it leaves out the larger climb from any lower structure on the way. Barriers have no measured values. The nearest checks against measurements follow, for r²SCAN+rVV10. The steepest slope of a uniform reversal's energy against its polarisation, on the route where it's least, against the coercive fields along c of (111) HfO2 films with Ce, Y or Zr: 7.7 times as large on 5 values (mark 50%). This missed our marks. Films switch by nuclei and moving walls."], "members": [{"member": "(001)", "r²SCAN+rVV10": 66.3, "r²SCAN": 65.6, "PBEsol": 61.2, "LDA": 57.0, "HSE06": 60.9}, {"member": "(111)", "r²SCAN+rVV10": 54.4, "r²SCAN": 50.6, "PBEsol": 50.7, "LDA": 51.3, "HSE06": 45.2}, {"member": "(011)", "note": "Its own record lists a doubt. In r²SCAN the band by the tetragonal structure settled on another way than in r²SCAN+rVV10, so its top (64.8 meV per formula unit) isn't counted as this route's barrier.", "r²SCAN+rVV10": 57.5, "PBEsol": 53.2, "LDA": 51.1, "HSE06": 52.0}, {"member": "(101)", "note": "No value, for a reason that its own record gives."}], "agreement": {"margin": 2.0, "all methods": {"on_each_member's_sign": {"agree": 3, "disagree": 0}, "on_each_pair's_order": {"agree": 2, "disagree": 0, "too_close_to_tell": 1}}, "PBEsol against r²SCAN+rVV10": {"on_each_member's_sign": {"agree": 3, "disagree": 0}, "on_each_pair's_order": {"agree": 3, "disagree": 0}, "mean_difference": -4.37, "mean_absolute_difference_as_percent_of_the_mean_size": 7.4, "mean_absolute_difference_in_changes_between_members_as_percent_of_their_mean_size": 11.8}, "LDA against r²SCAN+rVV10": {"on_each_member's_sign": {"agree": 3, "disagree": 0}, "on_each_pair's_order": {"agree": 2, "disagree": 0, "too_close_to_tell": 1}, "mean_difference": -6.27, "mean_absolute_difference_as_percent_of_the_mean_size": 10.5, "mean_absolute_difference_in_changes_between_members_as_percent_of_their_mean_size": 52.1}, "HSE06 against r²SCAN+rVV10": {"on_each_member's_sign": {"agree": 3, "disagree": 0}, "on_each_pair's_order": {"agree": 3, "disagree": 0}, "mean_difference": -6.7, "mean_absolute_difference_in_changes_between_members_as_percent_of_their_mean_size": 31.9}, "r²SCAN against r²SCAN+rVV10": {"on_each_member's_sign": {"agree": 2, "disagree": 0}, "on_each_pair's_order": {"agree": 1, "disagree": 0}, "mean_difference": -2.25, "mean_absolute_difference_as_percent_of_the_mean_size": 3.7, "mean_absolute_difference_in_changes_between_members_as_percent_of_their_mean_size": 26.1}}}, {"quantity": "the barrier to uniform reversal across the cation planes, in meV per formula unit", "methods_and_checks": ["DFT, from structures that the learned potential PET-MAD proposed. Each semilocal functional has its own relaxations, and any other method is a single point on those of r²SCAN+rVV10. A film is a bulk cell, strained from its own composition's stress-free polar phase. A barrier is its top over the starting state, so it leaves out the larger climb from any lower structure on the way. Barriers have no measured values. The nearest checks against measurements follow, for r²SCAN+rVV10. The steepest slope of a uniform reversal's energy against its polarisation, on the route where it's least, against the coercive fields along c of (111) HfO2 films with Ce, Y or Zr: 7.7 times as large on 5 values (mark 50%). This missed our marks. Films switch by nuclei and moving walls."], "members": [{"member": "(001)", "note": "Its own record lists a doubt. In LDA the band across the cation planes settled on another way than in r²SCAN+rVV10, so its top (129.6 meV per formula unit) isn't counted as this route's barrier.", "r²SCAN+rVV10": 143.3, "r²SCAN": 152.4, "PBEsol": 148.5, "HSE06": 170.1}, {"member": "(111)", "note": "Its own record lists a doubt. In LDA the band across the cation planes turns sharply at its highest image, which thus wasn't climbing when the band ended. So that barrier is only that image's height, and may be no saddle's.", "r²SCAN+rVV10": 132.1, "r²SCAN": 146.0, "PBEsol": 131.6, "LDA": 126.3, "HSE06": 163.3}, {"member": "(011)", "r²SCAN+rVV10": 138.3, "r²SCAN": 151.9, "PBEsol": 139.8, "LDA": 136.1, "HSE06": 166.6}, {"member": "(101)", "r²SCAN+rVV10": 125.4, "r²SCAN": 139.7, "PBEsol": 130.6, "LDA": 124.8, "HSE06": 157.1}], "agreement": {"margin": 2.0, "all methods": {"on_each_member's_sign": {"agree": 4, "disagree": 0}, "on_each_pair's_order": {"agree": 4, "disagree": 0, "too_close_to_tell": 2}}, "r²SCAN against r²SCAN+rVV10": {"on_each_member's_sign": {"agree": 4, "disagree": 0}, "on_each_pair's_order": {"agree": 5, "disagree": 0, "too_close_to_tell": 1}, "mean_difference": 12.7, "mean_absolute_difference_as_percent_of_the_mean_size": 9.4, "mean_absolute_difference_in_changes_between_members_as_percent_of_their_mean_size": 26.5}, "PBEsol against r²SCAN+rVV10": {"on_each_member's_sign": {"agree": 4, "disagree": 0}, "on_each_pair's_order": {"agree": 5, "disagree": 0, "too_close_to_tell": 1}, "mean_difference": 2.85, "mean_absolute_difference_as_percent_of_the_mean_size": 2.3, "mean_absolute_difference_in_changes_between_members_as_percent_of_their_mean_size": 34.7}, "HSE06 against r²SCAN+rVV10": {"on_each_member's_sign": {"agree": 4, "disagree": 0}, "on_each_pair's_order": {"agree": 6, "disagree": 0}, "mean_difference": 29.5, "mean_absolute_difference_as_percent_of_the_mean_size": 21.9, "mean_absolute_difference_in_changes_between_members_as_percent_of_their_mean_size": 29.4}, "LDA against r²SCAN+rVV10": {"on_each_member's_sign": {"agree": 3, "disagree": 0}, "on_each_pair's_order": {"agree": 2, "disagree": 0, "too_close_to_tell": 1}, "mean_difference": -2.87, "mean_absolute_difference_as_percent_of_the_mean_size": 2.2, "mean_absolute_difference_in_changes_between_members_as_percent_of_their_mean_size": 40.3}}}, {"quantity": "the barrier on the lowest free path found, in meV per formula unit", "methods_and_checks": ["DFT, from structures that the learned potential PET-MAD proposed. Each semilocal functional has its own relaxations, and any other method is a single point on those of r²SCAN+rVV10. A film is a bulk cell, strained from its own composition's stress-free polar phase. A barrier is its top over the starting state, so it leaves out the larger climb from any lower structure on the way. On a free path the rows of atoms needn't reverse in step, so its barrier depends on the cell's size. The main method is r²SCAN+rVV10. The other methods have only the saddle that is highest in the main one. Barriers have no measured values. The nearest checks against measurements follow, for r²SCAN+rVV10. The steepest slope of a uniform reversal's energy against its polarisation, on the route where it's least, against the coercive fields along c of (111) HfO2 films with Ce, Y or Zr: 7.7 times as large on 5 values (mark 50%). This missed our marks. Films switch by nuclei and moving walls."], "members": [{"member": "(001)", "note": "Its own record lists a doubt. In PET-MAD the free path passes through a structure 44 meV per formula unit below both polar states. The barrier that is given counts from the start, and the climb out of that structure is larger.", "r²SCAN+rVV10": 30.4, "r²SCAN": 30.1, "PBEsol": 28.1, "LDA": 31.6, "HSE06": 33.0}, {"member": "(111)", "r²SCAN+rVV10": 26.8, "r²SCAN": 27.7, "PBEsol": 25.0, "LDA": 27.0, "HSE06": 29.2}, {"member": "(011)", "note": "Its own record lists a doubt. In PET-MAD the free path passes through a structure 35 meV per formula unit below both polar states. The barrier that is given counts from the start, and the climb out of that structure is larger.", "r²SCAN+rVV10": 21.9, "r²SCAN": 23.2, "PBEsol": 21.8, "LDA": 22.8, "HSE06": 24.9}, {"member": "(101)", "note": "Its own record lists a doubt. On the free path HSE06 has only a point at the r²SCAN+rVV10 top, and is much lower there. Its own top may lie elsewhere on that path and be higher.", "r²SCAN+rVV10": 33.1, "r²SCAN": 23.8, "PBEsol": 29.5, "LDA": 39.9, "HSE06": 17.2}], "agreement": {"margin": 2.0, "all methods": {"on_each_member's_sign": {"agree": 4, "disagree": 0}, "on_each_pair's_order": {"agree": 3, "disagree": 3}}, "r²SCAN against r²SCAN+rVV10": {"on_each_member's_sign": {"agree": 4, "disagree": 0}, "on_each_pair's_order": {"agree": 3, "disagree": 2, "too_close_to_tell": 1}, "mean_difference": -1.85, "mean_absolute_difference_as_percent_of_the_mean_size": 10.5, "mean_absolute_difference_in_changes_between_members_as_percent_of_their_mean_size": 88.7}, "PBEsol against r²SCAN+rVV10": {"on_each_member's_sign": {"agree": 4, "disagree": 0}, "on_each_pair's_order": {"agree": 5, "disagree": 0, "too_close_to_tell": 1}, "mean_difference": -1.95, "mean_absolute_difference_as_percent_of_the_mean_size": 7.0, "mean_absolute_difference_in_changes_between_members_as_percent_of_their_mean_size": 29.6}, "LDA against r²SCAN+rVV10": {"on_each_member's_sign": {"agree": 4, "disagree": 0}, "on_each_pair's_order": {"agree": 6, "disagree": 0}, "mean_difference": 2.28, "mean_absolute_difference_as_percent_of_the_mean_size": 8.1, "mean_absolute_difference_in_changes_between_members_as_percent_of_their_mean_size": 54.0}, "HSE06 against r²SCAN+rVV10": {"on_each_member's_sign": {"agree": 4, "disagree": 0}, "on_each_pair's_order": {"agree": 3, "disagree": 3}, "mean_difference": -1.98, "mean_absolute_difference_as_percent_of_the_mean_size": 21.3, "mean_absolute_difference_in_changes_between_members_as_percent_of_their_mean_size": 153.0}}}, {"quantity": "the polarisation that reverses by the tetragonal structure, in μC/cm²", "methods_and_checks": ["DFT, from structures that the learned potential PET-MAD proposed. Each semilocal functional has its own relaxations, and any other method is a single point on those of r²SCAN+rVV10. A film is a bulk cell, strained from its own composition's stress-free polar phase. The nearest checks against measurements follow, for r²SCAN+rVV10. The polarisation by the tetragonal route, against spontaneous ones inferred from Y-doped HfO2 films: 12% off on 3 values (mark 20%). This met our marks. That polarisation, against √3 times the remanent one of (111) HfO2 films with Ce, Y or Zr: 2.1 times as large on 5 values (mark 20%); the changes are 46% off; 2 of 2 go the right way. This missed our marks. A remanent value counts only the part of a film that is polar and switches."], "members": [{"member": "(001)", "r²SCAN+rVV10": 60.5, "r²SCAN": 58.9, "PBEsol": 60.7, "LDA": 62.1}, {"member": "(111)", "r²SCAN+rVV10": 58.0, "r²SCAN": 56.2, "PBEsol": 58.5, "LDA": 60.6}, {"member": "(011)", "r²SCAN+rVV10": 57.9, "r²SCAN": 56.4, "PBEsol": 58.4, "LDA": 60.1}, {"member": "(101)", "r²SCAN+rVV10": 58.3, "r²SCAN": 56.2, "PBEsol": 58.7, "LDA": 61.0}], "agreement": {"margin": 0.3, "all methods": {"on_each_member's_sign": {"agree": 4, "disagree": 0}, "on_each_pair's_order": {"agree": 3, "disagree": 0, "too_close_to_tell": 3}}, "r²SCAN against r²SCAN+rVV10": {"on_each_member's_sign": {"agree": 4, "disagree": 0}, "on_each_pair's_order": {"agree": 3, "disagree": 0, "too_close_to_tell": 3}, "mean_difference": -1.75, "mean_absolute_difference_as_percent_of_the_mean_size": 3.0, "mean_absolute_difference_in_changes_between_members_as_percent_of_their_mean_size": 24.7}, "PBEsol against r²SCAN+rVV10": {"on_each_member's_sign": {"agree": 4, "disagree": 0}, "on_each_pair's_order": {"agree": 3, "disagree": 0, "too_close_to_tell": 3}, "mean_difference": 0.4, "mean_absolute_difference_as_percent_of_the_mean_size": 0.7, "mean_absolute_difference_in_changes_between_members_as_percent_of_their_mean_size": 12.3}, "LDA against r²SCAN+rVV10": {"on_each_member's_sign": {"agree": 4, "disagree": 0}, "on_each_pair's_order": {"agree": 4, "disagree": 0, "too_close_to_tell": 2}, "mean_difference": 2.28, "mean_absolute_difference_as_percent_of_the_mean_size": 3.9, "mean_absolute_difference_in_changes_between_members_as_percent_of_their_mean_size": 45.7}}}, {"quantity": "the polarisation that reverses across the cation planes, in μC/cm²", "methods_and_checks": ["DFT, from structures that the learned potential PET-MAD proposed. Each semilocal functional has its own relaxations, and any other method is a single point on those of r²SCAN+rVV10. A film is a bulk cell, strained from its own composition's stress-free polar phase. The nearest checks against measurements follow, for r²SCAN+rVV10. The polarisation by the tetragonal route, against spontaneous ones inferred from Y-doped HfO2 films: 12% off on 3 values (mark 20%). This met our marks. That polarisation, against √3 times the remanent one of (111) HfO2 films with Ce, Y or Zr: 2.1 times as large on 5 values (mark 20%); the changes are 46% off; 2 of 2 go the right way. This missed our marks. A remanent value counts only the part of a film that is polar and switches."], "members": [{"member": "(001)", "r²SCAN+rVV10": 65.6, "r²SCAN": 66.6, "PBEsol": 65.7, "LDA": 66.3}, {"member": "(111)", "r²SCAN+rVV10": 65.3, "r²SCAN": 66.5, "PBEsol": 65.1, "LDA": 64.9}, {"member": "(011)", "r²SCAN+rVV10": 65.6, "r²SCAN": 66.5, "PBEsol": 65.4, "LDA": 65.6}, {"member": "(101)", "r²SCAN+rVV10": 65.5, "r²SCAN": 66.9, "PBEsol": 65.3, "LDA": 65.1}], "agreement": {"margin": 0.3, "all methods": {"on_each_member's_sign": {"agree": 4, "disagree": 0}, "on_each_pair's_order": {"agree": 0, "disagree": 1, "too_close_to_tell": 5}}, "r²SCAN against r²SCAN+rVV10": {"on_each_member's_sign": {"agree": 4, "disagree": 0}, "on_each_pair's_order": {"agree": 0, "disagree": 0, "too_close_to_tell": 6}, "mean_difference": 1.13, "mean_absolute_difference_as_percent_of_the_mean_size": 1.7, "mean_absolute_difference_in_changes_between_members_as_percent_of_their_mean_size": null}, "PBEsol against r²SCAN+rVV10": {"on_each_member's_sign": {"agree": 4, "disagree": 0}, "on_each_pair's_order": {"agree": 0, "disagree": 0, "too_close_to_tell": 6}, "mean_difference": -0.125, "mean_absolute_difference_as_percent_of_the_mean_size": 0.3, "mean_absolute_difference_in_changes_between_members_as_percent_of_their_mean_size": null}, "LDA against r²SCAN+rVV10": {"on_each_member's_sign": {"agree": 4, "disagree": 0}, "on_each_pair's_order": {"agree": 0, "disagree": 0, "too_close_to_tell": 6}, "mean_difference": -0.025, "mean_absolute_difference_as_percent_of_the_mean_size": 0.6, "mean_absolute_difference_in_changes_between_members_as_percent_of_their_mean_size": null}}}]}